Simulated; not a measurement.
{"material": "amorphous Sb₃₂Ge₁₃Te₅₅", "nominal_atomic_percent": {"Ge": 13.0, "Sb": 32.0, "Te": 55.0}, "how_its_cells_were_made": "A learned potential (a NEP) cooled 6 melts of about 100 atoms (starting temperature 1200 K) at 0.7 to 6.3 K/ps, under 0.3 GPa, and another, PET-MAD, annealed them. VASP, in r²SCAN+rVV10 without spin, then relaxed each glass's atoms and volume at 0 K. The melts were cooled under a load, which was chosen to bring six trial glasses near their measured densities. So fast a quench leaves more disorder than a real glass has, and the composition may really crystallise or unmix.", "cell": "Number 4 of 6. One cell's values scatter about the glass's.", "atoms_in_the_cell": {"Ge": 13, "Sb": 32, "Te": 55}, "structure": {"method": "A learned potential's quench, last relaxed in r²SCAN+rVV10 by our DFT code.", "cubic_cell_side_angstrom": 15.072, "positions_angstrom": {"Ge": [[10.89, 9.04, 6.81], [3.24, 10.67, 10.96], [2.62, 14.66, 14.78], [1.79, 6.85, 1.09], [9.31, 4.46, 12.84], [2.27, 13.92, 10.28], [4.19, 7.34, 13.31], [12.59, 4.95, 10.65], [10.25, 1.7, 2.3], [0.66, 5.99, 12.27], [14.58, 9.77, 0.19], [14.27, 2.41, 13.15], [7.76, 8.03, 1.47]], "Sb": [[9.41, 5.7, 8.67], [3.96, 11.27, 1.23], [14.97, 10.02, 8.04], [5.61, 13.65, 9.16], [12.4, 9.06, 9.07], [10.33, 10.65, 2.66], [7.97, 8.85, 4.05], [5.69, 0.1, 2.92], [10.83, 1.33, 14.78], [0.45, 3.33, 5.99], [6.18, 12.43, 14.92], [4.63, 3.39, 7.36], [1.7, 14.32, 6.58], [7.64, 12.66, 5.89], [3.79, 7.29, 9.22], [13.52, 13.82, 9.12], [10.75, 5.82, 1.74], [7.51, 12.89, 2.38], [10.34, 12.7, 11.98], [11.87, 12.64, 1.12], [12.99, 0.69, 5.17], [2.74, 6.45, 5.21], [6.61, 6.89, 5.95], [11.55, 4.49, 14.35], [1.53, 0.32, 2.04], [9.28, 0.02, 7.5], [1.64, 10.24, 4.49], [9.8, 8.77, 12.41], [12.8, 9.38, 3.6], [7.13, 2.58, 10.25], [3.09, 3.5, 14.29], [14.36, 13.67, 13.16]], "Te": [[5.7, 14.72, 6.0], [11.21, 7.26, 4.92], [9.29, 4.53, 6.12], [12.49, 6.62, 12.7], [0.67, 0.82, 8.66], [1.08, 8.37, 9.94], [3.23, 2.57, 1.97], [10.63, 3.23, 10.88], [3.27, 5.3, 11.65], [5.21, 0.14, 14.92], [5.07, 4.9, 4.51], [7.76, 2.25, 2.56], [11.8, 3.57, 3.19], [3.22, 11.96, 8.44], [2.24, 12.15, 14.18], [4.46, 1.77, 9.91], [6.17, 5.35, 8.85], [7.71, 2.23, 6.54], [14.92, 3.83, 10.63], [7.31, 11.49, 8.36], [8.68, 8.41, 8.13], [2.54, 1.6, 5.2], [8.12, 10.94, 12.12], [1.72, 8.57, 14.02], [10.09, 8.7, 0.29], [12.36, 11.25, 13.6], [6.0, 10.95, 3.98], [0.2, 12.14, 10.84], [0.61, 5.01, 3.78], [13.74, 7.64, 1.55], [11.21, 11.87, 9.34], [1.46, 0.8, 12.69], [7.96, 6.63, 12.19], [10.77, 14.63, 3.82], [12.65, 0.14, 11.49], [7.94, 5.39, 1.53], [8.39, 14.97, 10.19], [3.22, 13.4, 3.2], [14.24, 13.3, 5.64], [5.38, 8.98, 10.83], [13.45, 0.68, 0.37], [10.87, 11.4, 5.63], [9.57, 13.85, 15.0], [0.07, 8.26, 5.79], [12.39, 6.03, 8.28], [11.86, 1.23, 7.78], [4.66, 12.96, 11.77], [2.1, 4.77, 7.85], [0.42, 4.42, 14.65], [7.35, 2.74, 13.16], [4.5, 8.72, 6.68], [4.32, 5.7, 0.52], [6.01, 9.17, 15.03], [15.07, 11.32, 2.35], [3.19, 8.39, 3.0]]}}, "density": {"method": "The volume that VASP's r²SCAN+rVV10 gave after the learned potential's quench.", "known_error": "It was about 4% under the measured density in 32 chalcogenide glasses and films.", "g_per_cm3": 5.75}, "thermal_conductivity": {"method": "Calculated by the harmonic theory of Allen and Feldman, in r²SCAN+rVV10 without spin, by our plane-wave PAW DFT code. That relaxed the cell's atoms again at its volume, to 0.003 eV/Å, and found its force constants by perturbation theory, at 300 eV and Γ. They were interpolated to 4×4×4 wavevectors. The long-ranged forces of the Born charges are left out in this cell, and the levels there are smeared by 0.05 eV. A mode's diffusivity sums its couplings to the others by the heat flux, and we gave that sum's delta function a Gaussian's standard deviation of 0.27 meV, which is four spacings of the lower half of the modes. The modes have Bose–Einstein statistics, and the structure is frozen at every temperature. Anharmonicity, the long free paths of sound waves, any electrons' heat and a film's interfaces are left out.", "known_error": "It usually reads low, and it failed its check on changes. For about 35 chalcogenide glasses and films at room temperature, it gave a median of about 0.75 of the measured value, and 0.6 to 1.15 for eight in ten. Most bulk selenides read about 0.7, as did Ge₂Sb₂Te₅, the best-measured film, while one laboratory's films and two Te-rich glasses mostly read high. It followed the changes among bulk Ge–Ga–Se glasses, but among like tellurides it did worse than assuming none. Other temperatures are unchecked, and many such glasses soften or crystallise below 600 K.", "at_300_k_w_per_m_k": 0.153, "along_x_y_and_z_at_300_k_w_per_m_k": [0.139, 0.162, 0.158], "by_temperature_w_per_m_k": {"100 K": 0.143, "150 K": 0.149, "200 K": 0.151, "250 K": 0.152, "300 K": 0.153, "400 K": 0.154, "500 K": 0.154, "600 K": 0.154}, "notes_on_the_results": {"cautions": ["Its response to a field was very uneven, or off by over 10% by the program's estimate, so it was run again without the field."]}}, "notes_on_the_results": {"remarks": ["5 of the 6 melts showed Bragg peaks at first, and ended amorphous only when cooled again, faster."]}, "run_times": ["r²SCAN+rVV10 relaxation, perturbation theory with a field and Allen–Feldman sums in our DFT code (100 atoms): 3,004 s on 16 vCPUs (AMD EPYC).", "r²SCAN+rVV10 relaxation, perturbation theory and Allen–Feldman sums in our DFT code (100 atoms): 2,789 s on 16 vCPUs (AMD EPYC)."]}